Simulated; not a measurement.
{"formula": "Sc3Ni7Zn2", "space_group": "R-3m", "property": "Bader charges", "method": {"name": "r²SCAN, with Bader's analysis of the density", "program": "our DFT code", "known_error": "In our tests on over 100 crystals, our DFT code's and VASP's mean charges of an element differed by 0.01 e in the median, and by about 0.3 e at most, in perchlorates, where our DFT code's match a calculation with all the electrons."}, "notes": ["A Bader charge is not an oxidation state: in a salt it's usually smaller, and in an alloy it also counts how the atoms share the space.", "Our own script averages the atoms' charges, and gives any maximum of the density on a bond between two like atoms of a non-metal or metalloid to those atoms.", "Electrons between the atoms, as in an electride, count as an atom's unless the density has a maximum there."], "values": {"mean_charges_e": {"Sc": 1.56, "Ni": -0.63, "Zn": -0.13}, "mean_basin_volumes_Å3": {"Sc": 11.0, "Ni": 14.5, "Zn": 13.2}}, "structure": {"cell": {"a": 4.907, "c": 23.165}, "sites": [["Sc", "3a", 0, 0, 0], ["Sc", "6c", 0, 0, 0.1396], ["Ni", "3b", 0, 0, 0.5], ["Ni", "18h", 0.165, 0.835, 0.2484], ["Zn", "6c", 0, 0, 0.334]], "relaxed_in": "r²SCAN", "starting_structure": "a calculated one from the Alexandria database"}, "ground_state": {"method": "r²SCAN", "program": "our DFT code", "energy_above_hull_meV_per_atom": 18, "magnetic_order": "none"}, "run_times": {"this_property": ["Our DFT code, r²SCAN single point with Bader charges (12 atoms, 675 k-points): 40 s on 4 vCPUs (AMD EPYC)."]}}